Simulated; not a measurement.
{"formula": "Li2SrCu2P2", "space_group": "R-3m", "property": "relaxed structure and formation energy", "method": {"name": "r²SCAN", "program": "dft", "known_error": "On compounds other than oxides and halides in our tests, it missed measured formation enthalpies by 0.06 eV per atom and volumes by 1.6% on average. Its competing phases and elements may have used any of our builds. Put on one zero, their energies agreed within 0.13 meV per atom in nine of ten, but about one magnetic run in fifty ended in another state."}, "notes": ["A learned potential took the relaxation's first steps, and DFT finished it. No distortion of lower symmetry was looked for, except any that an order of spins or orbitals brings, so the crystal may be unstable against one.", "The hull is built from a list of measured and predicted phases of these elements, in the same method. Most of those were relaxed by a learned potential and then loosely by DFT, which in a few left the potential's cell as it was.", "In our tests the cohesive energies of 22 transition metals missed by 0.4 eV per atom on average, and a compound carries its elements' errors in proportion.", "The states at the Fermi level are averaged over about 0.1 eV.", "Our list of phases has no other structure of this formula, so none was compared."], "structure": {"cell": {"a": 4.05, "c": 24.154}, "sites": [["Li", "6c", 0, 0, 0.1386], ["Sr", "3a", 0, 0, 0], ["Cu", "6c", 0, 0, 0.4275], ["P", "6c", 0, 0, 0.2451]], "relaxed_in": "r²SCAN", "before_relaxation": {"source": "a calculated one from the Alexandria database", "space_group": "R-3m", "cell": {"a": 4.071, "c": 24.196}, "sites": [["Li", "6c", 0, 0, 0.1393], ["Sr", "3a", 0, 0, 0], ["Cu", "6c", 0, 0, 0.4285], ["P", "6c", 0, 0, 0.2455]]}}, "values": {"formation_energy_eV_per_atom": -0.788, "energy_above_hull_meV_per_atom": 0, "cohesive_energy_eV_per_atom": 3.58, "band_gap_eV": 0.0, "states_at_fermi_level_per_eV_per_atom": 0.14, "unenhanced_sommerfeld_coefficient_mJ_per_K2_per_mol_of_atoms": 0.32, "density_g_per_cm3": 4.22, "volume_Å3_per_atom": 16.34, "magnetic_order": "none", "dimensions_of_bonding": 3, "is_polar": false, "nearest_neighbours_Å": {"Cu–P": 2.34, "Li–Cu": 2.57, "Sr–P": 3.16}, "neighbours": {"Li": "3 Cu at 2.57 Å, 4 P (1 at 2.57 and 3 at 2.64 Å) and 3 Li at 2.70 Å [LiP₄ tetrahedron, angles 100 to 118°]", "Sr": "6 P at 3.16 Å [SrP₆ octahedron, angles 80 to 100°]", "Cu": "3 P at 2.34 Å and 3 Li at 2.57 Å", "P": "3 Cu at 2.34 Å, 4 Li (1 at 2.57 and 3 at 2.64 Å) and 3 Sr at 3.16 Å"}, "shortest_distances_of_other_pairs_Å": {"Sr–Cu": 3.26, "Li–Sr": 3.35, "Cu–Cu": 3.5}, "lowest_mixture_of_other_formulas": [{"formula": "Li2CuP", "space_group": "P6_3/mmc", "share_of_atoms": 0.571, "formation_energy_eV_per_atom": -0.636, "structure_is_from": "the Materials Project"}, {"formula": "SrCuP", "space_group": "P6_3/mmc", "share_of_atoms": 0.429, "formation_energy_eV_per_atom": -0.958, "structure_is_from": "the Materials Project"}], "energy_above_that_mixture_meV_per_atom": -14}, "notes_on_the_results": {"notes": ["Through its 4 P, Li shares a face with 1 Sr, edges with 3 Li and 3 Cu, and corners with 6 Li (Li–P–Li 100°), 9 Sr and 6 Cu. Through its 6 P, Sr shares faces with 2 Li, edges with 6 Sr and 6 Cu, and corners with 18 Li and 6 Cu. Through its 3 P, Cu shares edges with 3 Li and 3 Sr, and corners with 6 Li, 3 Sr and 6 Cu (Cu–P–Cu 120°).", "The formation energy is relative to bcc Li, fcc Sr (ferromagnetic in r²SCAN, unlike the real metal; the moments lower that metal by about 8 meV per Sr atom), fcc Cu and black P (measured enthalpies usually start from red P or else from white P, which lies higher).", "The relaxed crystal is itself among the listed phases, one from Alexandria.", "No moments survive from a start with parallel spins.", "It has no gap, as the valence and conduction bands overlap, by at least 0.44 eV."]}, "run_times": {"relaxation_and_ground_state": ["The learned potential PET-MAD, first guess at the structure, which DFT may not use (7 atoms): 8 s on 4 vCPUs (AMD EPYC).", "r²SCAN single point, 4 runs (7 atoms): from 3 s (338 k-points, light settings) to 7 s (800 k-points) on 4 vCPUs (Intel Xeon), summing to 21 s.", "r²SCAN relaxation (7 atoms, 392 k-points, 6 steps): 13 s on 4 vCPUs (Intel Xeon Platinum 8375C).", "r²SCAN single point with band energies (7 atoms, 400 k-points, bands at 213 k-points): 3 s on one H100 GPU.", "r²SCAN single point with band energies, 3 runs (7 atoms, 400 k-points): from 9 s (bands at 31 k-points) to 30 s (bands at 739 k-points) on 4 vCPUs (Intel Xeon), summing to 50 s.", "Together these used 6.1 vCPU-minutes and 3 s of an H100."]}}